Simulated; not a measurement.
{"film": "amorphous In–Ga–Zn oxide (In:Ga:Zn = 1:3:2)", "defect": "an added O₂ molecule", "series": "O₂ molecules in amorphous In–Ga–Zn oxide (In:Ga:Zn = 1:3:2), from site to site", "method": "Plane-wave PAW DFT in our DFT code, at the one k-point (¼, ¼, ¼) and at the film's own fixed lattice. r²SCAN found the structures, with the middle of a smooth cutoff at 330 eV in the searches and then at 540 eV. HSE06, DD-PBE0 and HISS are single points at those structures, at 510 eV. DD-PBE0 has 1/ε∞ = 0.294 of exact exchange, by the film's calculated ε∞, and HISS is a double range-separated hybrid. An even number of electrons was relaxed without spin, and then tested for a lower magnetic state in r²SCAN, but not in the hybrids. \"HSE06, relaxed\" is no single point, but has each structure converged again in HSE06. At each charge DFT relaxed starting structures about the site. Where a first round of those gave a form of the wanted sort, with an even number of electrons, a learned potential proposed more. The lowest form of that sort was taken, which needn't be the lowest in the cell. Where hops were searched, it then settled, step by step, into any lower minimum that it reaches with its charge kept, either over less than 0.2 eV or, if that minimum is no hop away, by a way no higher than its lowest hop. The film wasn't annealed about it. The two added O stay bonded: as a molecule at 0, a superoxide at −1 and a peroxide at −2. Unlike other even forms, the molecule was relaxed with spin, as a triplet, and has to keep at least 1.4 of its spin of 2 on its own atoms. Two separate added O may lie lower, and so may the charge −4, as two oxide ions. The first starts lay within about 3.5 Å of the chosen O, and were followed wherever they relaxed to. No dispersion correction was added, which would lower a molecule's energy in the film. Its turning and rattling are treated as harmonic vibrations, which is crude in a wide void. A hop moves the defect by over 1.5 Å, or changes which anions are bonded to each other. It keeps its charge all the way, and in r²SCAN has a barrier back of at least 0.15 eV. Ways on which the charge leaves for a band weren't aimed at, and don't count. A hop may only cross the void that it's in, and leaving that can take several times as much, so the lowest doesn't show how mobile it is. It starts beside its cell's widest void, so the barriers to leaving that are probably higher than those between narrower places. Only the triplet's moves to other voids were aimed at, and at most sites only to those in which the molecule has at least 1.6 of its spin. That shuts out narrow voids, and any where it shares its spin with the film's O. A way counts if it keeps 1.4 at every minimum, though it may have less at a saddle. Splitting, or bonding to the film's O as a singlet, may be easier. A hop's barrier is r²SCAN's highest saddle over the start, with no zero-point energy or correction for images. Where it has several, those within 0.1 eV of that one were tested too, and some lower ones, as where its prefactor is large. Its rate adds the waiting time over any of them that lengthens the wait by a quarter or more in some method. An untested one may still be the slowest. A rate is along that one way, and counts no time in any minimum but the start. A hop's end may fall further. A single hop may be undone, so these aren't the activation energies of diffusion. Climbing-image nudged elastic bands (NEBs) ran towards the likeliest neighbouring minima. A saddle was sought at each hump, and any that converged was relaxed down both sides, until saddles, or NEBs with no hump, joined the two ends, or a few rounds had run. The lowest hops found are given, with each sort of end in turn. Rates are from harmonic transition-state theory with quantum modes and no thermal expansion, times Skodje and Truhlar's tunnelling factor for a parabolic barrier. A prefactor is one saddle's rate divided by exp(−barrier/kT), so it includes the zero-point energy, which the barrier leaves out. Every method's rate has r²SCAN's prefactor, in which any other mode within 15 cm⁻¹ of zero counts as 15. The modes are the whole cell's, at the lower cutoff. Structures and charges are r²SCAN's. A way that was still unjoined after a few rounds of NEBs was dropped, unless those put it under every joined hop, in which case more were run. In, Ga and Zn count as bonded to O, F or N within 2.65, 2.35 and 2.5 Å, and to Cl within 0.35 more. Two anions are bonded within 2.1 Å, or 2.3 with Cl. A metal's count of O leaves out an added O₂. Its bond to O is broken or made if it passes that length by 0.15 Å on both sides.", "film's_making": "The film is modelled by 8 cubic, periodic and stoichiometric cells of 168 atoms, with no surface and no hydrogen of their own. A learned potential cooled each from a melt, at 10 K/ps from 1,900 to 700 K, at no pressure. r²SCAN relaxed the cells to zero pressure, though a cube keeps a shear stress of about 1 GPa, and aged them: it put a vacancy (neutral, and +2) or a proton at each O, or a hydride beside each metal atom, relaxed, undid that and relaxed again, and kept any form that was over 0.04 eV lower with no O–O or metal–metal bond. A wider search can still find lower ones. A sputtered or ALD film isn't made so, and its structure may differ.", "known_errors": "At 14 sites of seven such defects in two compositions, r²SCAN's search was repeated with about twice the starts and paths. Two, of F and Cl in an O's place, found lower starts and hadn't ended. Of the others' 14 lowest barriers, eight stayed within 0.05 eV, and six fell, by 3 to 23%, so a lower hop is often missed. Converged again in cells four times as large, in r²SCAN at the lower cutoff, 13 barriers moved by 0.06 eV (root mean square; 4% of their mean), and one of them by about 20%. Another, which moves 26 atoms, didn't converge there. At the same structures, 94 r²SCAN barriers, none of them O₂'s, differed in VASP by 0.05 eV (root mean square; 4% of their mean), and the oxide ion's by 9%. Against the RPA at the same structures, 131 barriers of F, Cl, N₂ and the oxide ion differed by 8% in r²SCAN, 4% in HSE06, 5% in DD-PBE0 and 14% in HISS (root mean squares, over their mean of 1.3 eV). These defects' prefactors weren't tested, and nor was the harmonic approximation.", "lab_check": "We know of no measured barrier or rate that is surely this defect's, so these values are unchecked.", "cell": {"atoms": "In12 Ga36 Zn24 O96", "side_Å": 12.77, "film's_density_g/cm³": 5.48}, "site": "cell 6, site 90, an O that was chosen beside its cell's widest void", "charges": [{"charge": "0", "start": {"it_is": "a triplet O₂ molecule", "bonds": ["O–O at 1.217 Å"], "its_anions": [{"atom": "O", "its_metals_(and_how_many_O_each_has)": "In at 2.39 Å (5 O)", "Bader_charge_e": -0.14, "spin": 0.82}, {"atom": "O", "its_metals_(and_how_many_O_each_has)": "Zn at 2.41 Å (4 O)", "Bader_charge_e": -0.07, "spin": 0.87}]}, "other_charges'_lowest_forms,_with_electrons_at_the_conduction_edge": {"−1": {"away_Å": 0.1, "over_this_start,_with_that_move_but_no_barrier_eV": {"r²SCAN": -0.88, "HSE06": -1.26, "DD-PBE0": -1.75, "HISS": -1.78, "HSE06, relaxed": -1.25}}, "−2": {"away_Å": 8.5, "over_this_start,_with_that_move_but_no_barrier_eV": {"r²SCAN": -1.59, "HSE06": -2.11, "DD-PBE0": -3.07, "HISS": -2.94, "HSE06, relaxed": -2.15}}}, "search": "12 relaxations at neighbouring places, 11 NEBs and 11 saddles, some of which may be the same", "hops": [{"hop": "O₂ moves to another place", "its_move_Å": 4.97, "saddles_on_the_way": 2, "film's_change": {"furthest_move": "O by 5.15 Å", "move_over_0.5_Å": "3 O"}, "saddle": {"its_unstable_mode_moves_most": "O", "bonds": ["O–O at 1.257 Å"], "its_anions": [{"atom": "O", "its_metals_(and_how_many_O_each_has)": "Zn at 2.41 Å (4 O), In at 2.63 Å (5 O)", "Bader_charge_e": -0.04, "spin": 0.94}, {"atom": "O", "its_metals_(and_how_many_O_each_has)": "Zn at 2.27 Å (4 O), In at 2.27 Å (5 O)", "Bader_charge_e": -0.29, "spin": 0.58}], "moving_O's_metals": "Zn at 2.27 Å (4 O), In at 2.27 Å (5 O)", "atoms_within_3.5_Å_of_the_moving_O_xyz": "O 0.00 0.00 0.00; O -0.17 0.64 1.07; Zn 1.83 1.31 -0.30; In -1.98 -1.07 0.24; O 0.15 2.37 -0.49; O -0.43 -1.54 1.93; O 1.98 0.52 1.66; Ga 1.50 -1.34 1.79; O 2.07 -0.08 -1.75; O -2.42 0.86 1.17; O -2.24 -0.62 -1.76; Zn -1.59 2.45 0.36; O -1.37 -3.00 -0.19; O 2.79 -1.84 0.53; Ga 2.75 -1.72 -1.28", "imaginary_wavenumber_cm⁻¹": 94}, "end": {"it_is": "a triplet O₂ molecule", "bonds": ["O–O at 1.220 Å"], "its_anions": [{"atom": "O", "its_metals_(and_how_many_O_each_has)": "Zn at 2.17 Å (4 O)", "Bader_charge_e": -0.17, "spin": 0.74}, {"atom": "O", "its_metals_(and_how_many_O_each_has)": "none", "Bader_charge_e": -0.05, "spin": 0.92}]}, "end_over_the_start_eV": {"r²SCAN": 0.47, "HSE06": 0.42, "DD-PBE0": 0.4, "HISS": 0.33, "HSE06, relaxed": 0.43}, "barrier_eV": {"r²SCAN": 2.04, "HSE06": 2.14, "DD-PBE0": 2.15, "HISS": 2.23, "HSE06, relaxed": 2.16}, "barrier's_range_across_methods": {"eV": 0.19, "percent_of_their_mean": 9}, "zero-point_change_eV": 0.01, "other_saddles_that_slow_it": [{"over_r²SCAN's_highest_eV": {"r²SCAN": -0.06, "HSE06": -0.09, "DD-PBE0": -0.1, "HISS": -0.14}, "imaginary_wavenumber_cm⁻¹": 74, "zero-point_change_eV": 0.04, "prefactor_THz": {"100 °C": 0.17, "250 °C": 0.19, "400 °C": 0.2}}], "rates": {"100 °C": {"prefactor_THz": 0.57, "log10_of_the_rate_per_second": {"r²SCAN": -16.0, "HSE06": -17.2, "DD-PBE0": -17.4, "HISS": -18.4, "HSE06, relaxed": -17.5}, "range_in_decades": 2.4}, "250 °C": {"prefactor_THz": 0.59, "log10_of_the_rate_per_second": {"r²SCAN": -8.2, "HSE06": -9.0, "DD-PBE0": -9.1, "HISS": -9.8, "HSE06, relaxed": -9.2}, "range_in_decades": 1.6}, "400 °C": {"prefactor_THz": 0.6, "log10_of_the_rate_per_second": {"r²SCAN": -3.8, "HSE06": -4.4, "DD-PBE0": -4.5, "HISS": -5.0, "HSE06, relaxed": -4.6}, "range_in_decades": 1.2}}, "notes": ["At the saddle, the program warns of unconfirmed_state in r²SCAN.", "Its rates count the other saddle given too, while the barrier and the prefactor beside them are those of r²SCAN's highest alone. A height over it is from single points at both saddles, as the search left them, with spin. Relaxed HSE06 takes HSE06's."]}], "barriers_of_the_other_hops_that_were_found,_in_r²SCAN_at_the_lower_cutoff_eV": [3.12], "notes": ["In r²SCAN, HSE06, DD-PBE0, HISS and relaxed HSE06, another charge's lowest form lies under the top of every hop that was found, so it may sooner change its charge in a film that has free electrons. Doing so in place may take more."]}], "note_on_the_runs": "A run of rough relaxations has up to four, with the time of all and the steps of the longest.", "run_times": ["rough r²SCAN relaxations of a search, in our DFT code, 3 runs (170 atoms): 1,299 to 2,877 s each on 8 vCPUs (Intel Xeon).", "rough r²SCAN bands, with their saddles and descents, in our DFT code, 11 runs (170 atoms): 268 to 10,897 s each on 8 vCPUs (AMD EPYC, Intel Xeon).", "r²SCAN saddle search and single point, in our DFT code (170 atoms): 529 s on 16 vCPUs (AMD EPYC).", "single points in HSE06, DD-PBE0, HISS, with the search for lower states, in our DFT code, 2 runs (170 atoms): 249 to 252 s each on one H100.", "HSE06 saddle search and single point, in our DFT code (170 atoms): 101 s on one H100.", "r²SCAN relaxation and single point, in our DFT code (170 atoms): 404 s on 16 vCPUs (AMD EPYC).", "HSE06 relaxation and single point, in our DFT code (170 atoms): 69 s on one H100.", "the whole cell's rough r²SCAN force constants, by finite differences, in our DFT code, 3 runs (170 atoms): 297 to 331 s each on one H100.", "single points in r²SCAN, HSE06, DD-PBE0, HISS, with the search for lower states, in our DFT code, 4 runs (170 atoms): 254 to 314 s each on one H100."]}